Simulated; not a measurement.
{"formula": "Cu2ZrTeSeS", "space_group": "C2/m", "property": "Bader charges", "method": {"name": "r²SCAN, with Bader's analysis of the density", "program": "our DFT code", "known_error": "In our tests on over 100 crystals, our DFT code's and VASP's mean charges of an element differed by 0.01 e in the median, and by about 0.3 e at most, in perchlorates, where our DFT code's match a calculation with all the electrons."}, "notes": ["Sites are numbered by element in the order of the structure's list, and are given only where an element's atoms differ by 0.05 e or more.", "A Bader charge is not an oxidation state: in a salt it's usually smaller, and in an alloy it also counts how the atoms share the space.", "Our own script averages the atoms' charges, and gives any maximum of the density on a bond between two like atoms of a non-metal or metalloid to those atoms.", "Electrons between the atoms, as in an electride, count as an atom's unless the density has a maximum there.", "The values leave out spin–orbit coupling.", "The remaining notes are on the crystal's structure and ground state.", "r²SCAN puts Cu's and Ag's filled d levels too high, so such a compound's gap is typically 0.6 to 1.1 eV too narrow, and can close."], "structure": {"cell": {"a": 19.135, "b": 3.895, "c": 6.87, "beta": 96}, "sites": [["Cu", "4i", 0.0445, 0, 0.1557], ["Cu", "4i", 0.289, 0, 0.5396], ["Zr", "4i", 0.3439, 0, 0.9464], ["Te", "4i", 0.4202, 0, 0.6184], ["Se", "4i", 0.0888, 0, 0.8446], ["S", "4i", 0.2448, 0, 0.219]], "relaxed_in": "r²SCAN", "starting_structure": "a calculated one from the Open Quantum Materials Database"}, "values": {"mean_charges_e": {"Cu": 0.26, "Zr": 1.94, "Te": -0.45, "Se": -0.89, "S": -1.12}, "charges_of_unlike_sites_e": {"Cu1": 0.2, "Cu2": 0.32}, "mean_basin_volumes_Å3": {"Cu": 14.3, "Zr": 13.7, "Te": 32.2, "Se": 28.6, "S": 24.2}}, "ground_state": {"method": "r²SCAN", "program": "our DFT code", "energy_above_hull_meV_per_atom": 76, "magnetic_order": "none"}, "run_times": {"this_property": ["Our DFT code, r²SCAN single point with Bader charges (12 atoms, 400 k-points): 17 s on 16 vCPUs (AMD EPYC)."]}}